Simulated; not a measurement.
{"formula": "ScTi3", "space_group": "P6_3/mmc", "property": "plasma frequency and Fermi velocity", "method": {"name": "r²SCAN", "program": "The DFT code and BoltzTraP2 26.3.1", "known_error": "In our tests on 28 metals, its plasma frequencies missed the measured ones by 13% in the median and were mostly too high, most of all in the magnets Fe and FeSn, at 1.7 and 2.6 times the measured."}, "notes": ["BoltzTraP2 interpolated the bands from 288 irreducible k-points. The sums over the Fermi surface are at 300 K, without spin–orbit coupling. The plasma frequency is Drude's, unscreened. All electrons are taken to have one mean free path λ, which isn't calculated. Correlations that make electrons heavier are left out.", "These are the figures of the magnetic order that is given, and can change much with that order."], "caution": "The crystal's structure or ground state is in some doubt; see the notes after the results.", "values": {"plasma_frequency_eV": 3.05, "rms_fermi_velocity_1e5_m_per_s": 2.77, "resistivity_times_mean_free_path_1e-16_ohm_m2": 16.1, "lowest_plasma_frequency_eV": 2.76, "highest_plasma_frequency_eV": 3.19, "resistivity_times_mean_free_path_along_best_axis_1e-16_ohm_m2": 15.5, "resistivity_times_mean_free_path_along_worst_axis_1e-16_ohm_m2": 17.5, "spin_polarisation_of_current_percent": 2}, "structure": {"cell": {"a": 6.077, "c": 4.713}, "sites": [["Sc", "2c", "1/3", "2/3", 0.25], ["Ti", "6h", 0.8391, 0.6782, 0.25]], "relaxed_in": "r²SCAN", "starting_structure": "a calculated one from the Open Quantum Materials Database"}, "ground_state": {"method": "r²SCAN", "program": "dft", "energy_above_hull_meV_per_atom": 75, "magnetic_order": "ferrimagnetic", "kind_of_order_is_decided_in_this_method": false}, "notes_on_the_results": {"notes": ["The plasma frequency is 3.19 eV in the ab plane and 2.76 along c, with a root mean square of 3.05.", "The resistivity times λ is 15.5 × 10⁻¹⁶ Ω m² in the ab plane and 17.5 along c, with a harmonic mean of 16.1.", "The mean plasma frequency is 2.18 eV for the spin of the positive moments and 2.14 eV for the spin of the negative moments, which add in squares. In these sums the two spins have 0.44 and 0.44 states per eV and atom, with root-mean-square velocities of 2.79 and 2.75 × 10⁵ m/s. With one relaxation time, the current's spin polarisation is 2%, in favour of the spin of the positive moments.", "The remaining notes are on the crystal's structure and ground state.", "The magnetic order is undecided, since the lowest states are too close to rank with confidence. DFT often gives a metal weak moments that the real one lacks, so this one's may not be real."]}, "run_times": {"this_property": ["r²SCAN single point with band energies, 3 runs (8 atoms, 704 k-points, spin-polarised): from 20 s (bands at 126 k-points) to 25 s (bands at 288 k-points) on 16 vCPUs (AMD EPYC), summing to 67 s.", "BoltzTraP2, band interpolation and Boltzmann transport, 2 runs (8 atoms, 24 bands): 7 s (126 irreducible k-points) and 7 s (288 irreducible k-points) on 4 vCPUs (AMD EPYC).", "Together these used 19 vCPU-minutes."]}}